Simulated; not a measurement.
{"formula": "KSr(CO3)F", "space_group": "P-6m2", "property": "lattice thermal conductivity", "of": {"temperature_K": 300}, "method": {"name": "harmonic phonons by finite displacements in r²SCAN", "program": "Our DFT code for the forces and phonopy 4.13 for the interpolation, with our own scripts for the force constants and sums", "known_error": "In our tests of r²SCAN, 11 of 136 crystals with a measured structure had an imaginary mode, and in 7 crystals whose lowest mode was at 20i to 73i cm⁻¹, VASP's lay within 9 cm⁻¹ of it."}, "notes": ["The remaining notes are on the crystal's structure and ground state.", "The gap in r²SCAN is typically 20 to 30% too narrow, by our tests."], "caution": "Some of these results are doubtful; see the notes after them.", "structure": {"cell": {"a": 5.247, "c": 4.71}, "sites": [["K", "1a", 0, 0, 0], ["Sr", "1d", "1/3", "2/3", 0.5], ["C", "1f", "2/3", "1/3", 0.5], ["O", "3k", 0.8086, 0.1914, 0.5], ["F", "1c", "1/3", "2/3", 0]], "relaxed_in": "r²SCAN", "starting_structure": "a measured one from the Crystallography Open Database"}, "values": {"conductivity_W_per_m_K": null}, "ground_state": {"method": "r²SCAN", "program": "our DFT code", "energy_above_hull_meV_per_atom": 8, "magnetic_order": "none"}, "notes_on_the_results": {"notes": ["No conductivity was calculated, since the Boltzmann equation needs every phonon to be real.", "There are imaginary modes at 1 of the 4 wavevectors that were calculated. The lowest calculated mode is 42i cm⁻¹ at L. It has 53% of its kinetic energy on F and 33% on O. F moves furthest. So the crystal would distort at 0 K, unless zero-point motion prevents it. Heat can make such a structure stable, which harmonic phonons can't show."]}, "run_times": {"this_property": ["Our DFT code, r²SCAN single point, 11 runs (7 atoms, 6×6×6 k-mesh): 9 to 17 s each on 4 vCPUs (AMD EPYC), summing to 2.7 min.", "Our DFT code, r²SCAN single point, 17 runs (14 atoms, 108 k-points): 8 to 12 s each on 16 vCPUs (AMD EPYC), summing to 2.5 min.", "Our DFT code, r²SCAN DFPT permittivity and Born charges with their ground state (7 atoms, 5×5×5 k-mesh, further k-points of its own for the field's response): 15 s on 4 vCPUs (AMD EPYC).", "phonopy, phonon spectrum and thermal properties from given force constants (7 atoms): 2 s on 4 vCPUs (Intel Xeon).", "phonopy, phonon density of states from given force constants (7 atoms): 1 s on 4 vCPUs (Intel Xeon).", "Together these used 53 vCPU-minutes."]}}